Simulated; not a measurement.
{"formula": "BeCdSn2As4", "space_group": "I-42m", "property": "piezoelectric response", "method": {"name": "r²SCAN+rVV10, from the Berry phases and stresses of strained cells, the Born charges and the vibrations at Γ, at 0 K, with the response to a field in r²SCAN", "program": "dft", "known_error": "In our tests of r²SCAN on three crystals like wurtzite, d₃₃ was 2 to 20% from the measured one, and a soft crystal's coefficients, or those whose electrons' and atoms' parts largely cancel, can be much further off."}, "notes": ["The coefficients are the independent ones of one domain, in Voigt's notation, with x along a and y in the plane of a and b. e is for a held strain, and d for a free crystal.", "The remaining notes are on the crystal's structure and ground state.", "The ground state's two gaps alone don't show whether spin–orbit coupling has inverted the bands.", "With spin–orbit coupling a gap in r²SCAN+rVV10 is usually too narrow, unless the bands are inverted, so it needn't be nearer the real one than the gap without."], "caution": "Some of these results are doubtful; see the notes after them.", "values": {"largest_longitudinal_e_C_per_m2": 0.02, "largest_longitudinal_d_pC_per_N": 0.3, "largest_shear_d_pC_per_N": 2.0, "size_of_hydrostatic_d_pC_per_N": 0.0, "largest_longitudinal_g_mV_m_per_N": 1.9, "largest_thickness_coupling_k2_percent": 0.0, "largest_shear_thickness_coupling_k2_percent": 0.0, "largest_clamped_film_e31f_C_per_m2": 0.09, "largest_harvesting_figure_GPa": 0.1, "e_C_per_m2": {"e14": -0.01, "e36": 0.09}, "d_pC_per_N": {"d14": -0.3, "d36": 1.9}, "elastic_constants_GPa": {"C11": 99.5, "C12": 48.3, "C13": 49.2, "C33": 90.5, "C44": 45.8, "C66": 46.3}}, "structure": {"cell": {"a": 5.879, "c": 11.437}, "sites": [["Be", "2a", 0, 0, 0], ["Cd", "2b", 0, 0, 0.5], ["Sn", "4d", 0, 0.5, 0.25], ["As", "8i", 0.2242, 0.2242, 0.1113]], "relaxed_in": "r²SCAN+rVV10", "starting_structure": "a calculated one from the Alexandria database"}, "ground_state": {"method": "r²SCAN+rVV10", "program": "dft", "energy_above_hull_meV_per_atom": 10, "magnetic_order": "none"}, "notes_on_the_results": {"notes": ["The longitudinal e is largest in size along (x, y, z) = (0.58, 0.58, 0.58), at +0.02 C/m². Of that, −0.71 comes from the electrons with the atoms held, and +0.73 from the atoms' shifts.", "A plate's most nearly longitudinal thickness vibration has a coupling k² of under 0.1%, however the plate is cut. A shear thickness vibration's k² is under 0.1% in any cut.", "In a film that its substrate holds in the plane, the transverse coefficient e₃₁,f, which is the charge on its faces for a stretch in the plane, is up to 0.09 C/m² in size, with the film's normal along c. With that normal, e₃₁,f is −0.09 C/m² for a stretch along (x, y, z) = (0.71, −0.71, 0.00), against +0.09 for one across that. Of the −0.09, +0.55 comes from the electrons with the atoms held, and −0.64 from the atoms' shifts, to which the vibration at 231 cm⁻¹ (57% Sn and 42% As, by kinetic energy) gives −0.37. The harvesting figure e₃₁,f²/ε is up to 0.1 GPa, with the normal along c, where the film's relative permittivity is 15.8.", "In size, the largest longitudinal d is 0.3 pC/N, along (x, y, z) = (0.58, 0.58, 0.58). The largest voltage coefficient g of a plate with electrodes on its faces, which is d over the free crystal's permittivity, both along its normal, is 1.9 mV m/N, along (x, y, z) = (0.58, 0.58, 0.58). The largest shear coefficient of any cut is 2.0 pC/N in size, with the field along c, and the shear in the plane normal to the field. The crystal isn't polar, so an equal pressure on all sides gives no polarisation.", "No total e here reaches 0.1 C/m², and two programs' values can differ by 0.02 C/m², so e and the figures that follow from it are rough.", "Spin–orbit coupling may invert the bands, and these values, which leave it out, could then be far off.", "The remaining notes are on the crystal's structure and ground state.", "In r²SCAN+rVV10, a gap as narrow as this crystal's is often half the real one, or less."]}, "run_times": {"this_property": ["r²SCAN+rVV10 finite-difference Γ-point phonons with their ground state (8 atoms, 200 k-points): 65 s on 16 vCPUs (AMD EPYC).", "r²SCAN DFPT permittivity and Born charges with their ground state (8 atoms, 200 k-points, further k-points of its own for the field's response): 82 s on 16 vCPUs (AMD EPYC).", "r²SCAN+rVV10 single point with Berry-phase polarisation (8 atoms, 8×8×8 k-mesh): 71 s on 4 vCPUs (AMD EPYC).", "r²SCAN+rVV10 single point with Berry-phase polarisation, 4 runs (8 atoms, 8×8×8 k-mesh): 37 to 73 s each on 16 vCPUs (AMD EPYC), summing to 3.6 min.", "Together these used 1.7 vCPU-hours."]}}